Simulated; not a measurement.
{"layers_of": "C", "formula": "C", "series": "Only the coverage changes.", "face": "ScSi(010)", "about": "Part of a network of reactions for the thermal atomic layer deposition of ScSi on itself. The slab was cut from the crystal at rev-vdW-DF2's lattice (a = 3.975, b = 9.870, c = 3.658 Å), and is 7.6 Å thick, with its lowest 50% of atoms held and Sc and Si outermost. In rev-vdW-DF2 it had the lowest surface energy of 26 endings of 9 low-index faces that aren't polar, each in its smallest cell, at chemical potentials midway between those of the film's equilibria with its two neighbouring solids. In rev-vdW-DF2's tests of this slab with Cl, CO and an adatom, a finer k-mesh than the energies' moved an energy of adsorption by up to 0.01 eV (0.6%), a wider cell (where the site was the same) by 0.007 eV (0.3%), and more held layers by 0.02 eV (1.1%), where the percentages are of those energies' mean size. Its low work function can bring the program's warning of density in the vacuum, but 7.5 Å more vacuum moved the energies of HN(CH₃)₂, CH₃ and Br by at most 0.001 eV (0.1% of their binding).", "method": "Plane-wave PAW DFT in our DFT code. rev-vdW-DF2 made the structures and vibrations, from starts that learned potentials proposed, and r²SCAN+rVV10, optB88-vdW and RPBE are single points on those structures. optB88-vdW is close kin to rev-vdW-DF2, so their agreement shows little. RPBE has no dispersion, so it binds large fragments too weakly, to the slab and to each other. A star marks what is adsorbed. Energies are electronic, with no zero-point energy unless they say so. PET-MAD ran with D3 dispersion. The slab is Sc32Si32, with its lowest 32 atoms held, in a cell of 1.16 nm² by 22.5 Å, with a dipole correction. Its k-mesh is 2×2 shifted for structures and 3×3 for energies, which are extrapolated from a Gaussian smearing of 0.2 eV. Each energy had a search for lower electronic states. rev-vdW-DF2's also tested for a magnet, and the other methods have spin only where it found one. Each layer is the lowest that was found with every copy whole and touching the slab, and with no atom of the slab over about 1.8 Å from its site. It has to repeat with the cell, so an order that doesn't fit is missed. Copies may not come within bonding distance, of about 1.25 single bonds, except by metal, Si or B atoms, or as bare P. Nothing here tests a layer against breaking up, or against a compound of the film.", "known_errors": ["Against 9 binding energies of H, O and small molecules on Ru, Rh and Ir, derived from measurements, the mean absolute error was 0.33 eV (29% of the mean size) in rev-vdW-DF2, 0.49 (43%) in r²SCAN+rVV10, 0.33 (29%) in optB88-vdW and 0.29 (25%) in RPBE. In rev-vdW-DF2, all of them were too strong. RPBE's error is mostly that of NH₃ and two alkanes, which it binds too weakly or not at all. In rev-vdW-DF2, 7 differences between them of over 0.2 eV (0.61 on average) were 25% off, and 100% had the right sign. So rev-vdW-DF2 missed our pass mark (0.2 eV and 25%, with differences under 50% off and 85% right in sign). Trends between faces are barely tested. No measured case had a halogen, a precursor or a large ligand, or was on Mo or a compound.", "Against the 7 densest layers seen in vacuum on Ru and Rh, the mean absolute error was 0.10 of a layer (17% of the mean size) in rev-vdW-DF2, 0.14 (23%) in r²SCAN+rVV10, 0.10 (17%) in optB88-vdW and 0.08 (14%) in RPBE. Ours end where one more molecule binds by under 30 kT, partly at assumed temperatures, and Cl's and Br's were 56% and 31% too dense in rev-vdW-DF2, though slow sticking may limit the measured ones. Against 2 measured falls of binding with coverage on Ru, the mean absolute error was 0.18 eV (41% of the mean size) in rev-vdW-DF2, 0.15 (34%) in r²SCAN+rVV10, 0.18 (40%) in optB88-vdW and 0.07 (16%) in RPBE. So rev-vdW-DF2 met our pass mark (20% in the layers, and 0.2 eV and 50% in the falls). No measured case was of a large ligand, or on Mo or a compound.", "For 42 random fragments and faces, a search twice as long from another seed differed by 0.010 eV a copy on average over 216 counts (4% of their mean change with coverage), and 0.24 at worst, where no atom of the slab had moved by over 0.8 Å. Where one had, it was 0.037 eV a copy on average over 69 counts (11% of their mean change with coverage), and 0.23 at worst.", "In 54 random cases with no spin in the narrower cells, VASP's r²SCAN+rVV10 gave the changes in a copy's mean energy with coverage within 0.011 eV of this program's on average (2.4% of their mean size), and 0.05 eV at worst."], "search": "At each count the learned potential PET-MAD began 64 to 96 relaxations, of ordered and random arrangements and of changes to the lowest. Another learned potential also ranked the lowest, with short anneals. DFT relaxed up to 4 of each count, and a lower one may exist.", "reaction": "CH4(g) → C* + 2 H2(g)", "how_to_read": "A further copy's energy is the mean for those added since the row before. Structures have z from the clean slab's highest atom. Only the last listed copy vibrates, with everything else still, and it needn't be a typical one.", "clean_face_in_rev-vdW-DF2": {"sides_Å": [[10.8, 0.0], [-0.9, 10.77]], "repeats_of_its_smallest_cell": 8, "work_function_eV": 2.93, "highest_atoms_Å": "Si 6.81 7.40 -2.08; Si 1.41 7.40 -2.08; Si 4.34 4.71 -2.08; Si 7.26 2.02 -2.08; Si 9.74 4.71 -2.08; Si 1.86 2.02 -2.08; Si 3.89 10.10 -2.08; Si 9.29 10.10 -2.08; Si 5.58 6.06 -0.42; Si 0.17 6.06 -0.42; Si 3.10 3.37 -0.42; Si 6.02 0.67 -0.42; Si 8.50 3.37 -0.42; Si 0.62 0.67 -0.42; Si 2.65 8.75 -0.42; Si 8.05 8.75 -0.42; Sc 8.28 6.06 0.00; Sc 2.87 6.06 0.00; Sc 5.80 3.37 0.00; Sc 8.72 0.67 0.00; Sc 0.40 3.37 0.00; Sc 3.32 0.67 0.00; Sc 5.35 8.75 0.00; Sc -0.05 8.75 0.00"}, "layers": [{"copies": 1, "per_nm²": 0.9, "each_further_copy_eV": {"rev-vdW-DF2": 2.24, "r²SCAN+rVV10": 2.45, "optB88-vdW": 2.2, "RPBE": 2.67, "range": "0.47 eV, 20% of their mean size (0.25 eV without RPBE)", "signs": "agree"}, "in_rev-vdW-DF2": {"copies_by_their_bonds": {"C to 3 Sc and 2 Si": 1}, "bonds_to_the_slab_Å": {"C–Sc": "2.09 to 2.47", "C–Si": "1.89"}, "mean_bader_charge_e": -2.37, "work_function_eV": 2.95, "largest_move_of_a_slab_atom_Å": 0.28, "the_last_copy's_wavenumbers_cm-1": "240 649 715", "structure_Å": "C 6.59 10.09 -0.04"}}, {"copies": 4, "per_nm²": 3.4, "each_further_copy_eV": {"rev-vdW-DF2": 2.18, "r²SCAN+rVV10": 2.31, "optB88-vdW": 2.1, "RPBE": 2.44, "range": "0.34 eV, 15% of their mean size (0.21 eV without RPBE)", "signs": "agree"}, "mean_of_all_copies_eV": {"rev-vdW-DF2": 2.19, "r²SCAN+rVV10": 2.34, "optB88-vdW": 2.13, "RPBE": 2.5}, "in_rev-vdW-DF2": {"copies_by_their_bonds": {"C to 4 Sc and 1 Si": 2, "C to 3 Sc and 2 Si": 2}, "bonds_to_the_slab_Å": {"C–Sc": "2.24 to 2.72", "C–Si": "1.82 to 1.91"}, "to_the_nearest_other_copy_Å": "3.56 to 4.32", "mean_bader_charge_e": -2.25, "work_function_eV": 3.68, "largest_move_of_a_slab_atom_Å": 0.54, "the_last_copy_is_bonded": "C to 3 Sc and 2 Si", "the_last_copy's_wavenumbers_cm-1": "288 504 663", "structure_Å": "C 5.57 6.06 0.87; C 0.62 0.67 0.87; C 1.48 4.85 0.21; C 9.67 7.26 0.21"}}, {"copies": 6, "per_nm²": 5.2, "each_further_copy_eV": {"rev-vdW-DF2": 2.15, "r²SCAN+rVV10": 2.3, "optB88-vdW": 2.09, "RPBE": 2.55, "range": "0.46 eV, 20% of their mean size (0.21 eV without RPBE)", "signs": "agree"}, "mean_of_all_copies_eV": {"rev-vdW-DF2": 2.18, "r²SCAN+rVV10": 2.33, "optB88-vdW": 2.11, "RPBE": 2.51}, "in_rev-vdW-DF2": {"copies_by_their_bonds": {"C to 3 Sc and 2 Si": 3, "C to 4 Sc and 1 Si": 2, "C to 2 Sc and 1 Si": 1}, "bonds_to_the_slab_Å": {"C–Sc": "2.13 to 2.72", "C–Si": "1.79 to 1.99"}, "to_the_nearest_other_copy_Å": "3.43 to 4.21", "mean_bader_charge_e": -2.19, "work_function_eV": 3.82, "largest_move_of_a_slab_atom_Å": 0.52, "the_last_copy_is_bonded": "C to 3 Sc and 2 Si", "the_last_copy's_wavenumbers_cm-1": "288 454 565", "structure_Å": "C 5.50 6.04 0.90; C 0.63 0.75 0.90; C 6.71 9.98 0.10; C 5.11 1.51 0.57; C 1.42 4.90 0.14; C 9.52 7.40 0.19"}}, {"copies": 8, "per_nm²": 6.9, "mean_of_all_copies_eV": {"rev-vdW-DF2": 2.18, "r²SCAN+rVV10": 2.31, "optB88-vdW": 2.09, "RPBE": 2.52}, "in_rev-vdW-DF2": {"copies_by_their_bonds": {"C to 3 Sc and 2 Si": 3, "C to 4 Sc and 1 Si": 2, "C to 3 Sc and 1 Si": 2, "C to 2 Sc and 1 Si": 1}, "bonds_to_the_slab_Å": {"C–Sc": "2.09 to 2.78", "C–Si": "1.78 to 1.89"}, "to_the_nearest_other_copy_Å": "2.99 to 3.84", "mean_bader_charge_e": -2.22, "work_function_eV": 3.74, "largest_move_of_a_slab_atom_Å": 1.33, "the_last_copy_is_bonded": "C to 3 Sc and 2 Si", "the_last_copy's_wavenumbers_cm-1": "297 574 708", "structure_Å": "C 0.48 0.80 0.93; C 4.98 1.03 0.71; C 6.45 10.09 0.06; C 1.60 4.82 0.11; C 8.80 8.24 0.89; C 4.63 7.17 0.30; C 2.20 9.07 1.05; C 6.94 4.72 0.25"}}, {"copies": 10, "per_nm²": 8.6, "mean_of_all_copies_eV": {"rev-vdW-DF2": 2.1, "r²SCAN+rVV10": 2.23, "optB88-vdW": 2.0, "RPBE": 2.45}, "in_rev-vdW-DF2": {"copies_by_their_bonds": {"C to 3 Sc and 2 Si": 4, "C to 4 Sc and 1 Si": 2, "C to 3 Sc and 1 Si": 2, "C to 2 Sc and 2 Si": 2}, "bonds_to_the_slab_Å": {"C–Sc": "2.16 to 2.71", "C–Si": "1.79 to 1.99"}, "to_the_nearest_other_copy_Å": "2.91 to 3.48", "mean_bader_charge_e": -2.3, "work_function_eV": 3.44, "largest_move_of_a_slab_atom_Å": 1.55, "the_last_copy_is_bonded": "C to 2 Sc and 2 Si", "the_last_copy's_wavenumbers_cm-1": "298 455 730", "structure_Å": "C 0.83 0.51 1.02; C 5.32 1.38 0.35; C 6.78 10.19 -0.04; C 1.49 4.74 0.14; C 8.94 8.42 0.93; C 5.28 7.23 -0.47; C 2.62 8.95 0.97; C 7.04 4.65 0.16; C 4.29 4.74 1.10; C 8.66 2.11 0.73"}}, {"copies": 12, "per_nm²": 10.3, "mean_of_all_copies_eV": {"rev-vdW-DF2": 2.05, "r²SCAN+rVV10": 2.19, "optB88-vdW": 1.97, "RPBE": 2.44}, "in_rev-vdW-DF2": {"copies_by_their_bonds": {"C to 3 Sc and 2 Si": 5, "C to 2 Sc and 2 Si": 3, "C to 3 Sc and 1 Si": 2, "C to 4 Sc and 1 Si": 1, "C to 3 Sc and 3 Si": 1}, "bonds_to_the_slab_Å": {"C–Sc": "2.11 to 2.80", "C–Si": "1.79 to 1.99"}, "to_the_nearest_other_copy_Å": "2.89 to 3.72", "copies_under_a_slab_atom": 2, "mean_bader_charge_e": -2.33, "work_function_eV": 3.23, "largest_move_of_a_slab_atom_Å": 1.45, "the_last_copy_is_bonded": "C to 3 Sc and 1 Si", "the_last_copy's_wavenumbers_cm-1": "280 531 644", "structure_Å": "C 3.83 7.83 0.45; C 9.47 7.32 -0.09; C 1.30 9.98 0.27; C 9.19 10.00 0.95; C 5.67 5.13 0.69; C 8.80 3.43 1.02; C 0.69 1.67 -0.64; C 4.90 2.27 -0.15; C 6.67 8.07 -0.37; C 6.91 0.62 1.13; C 8.80 0.49 -2.91; C 2.52 3.87 0.46"}}, {"copies": 14, "per_nm²": 12.0, "mean_of_all_copies_eV": {"rev-vdW-DF2": 2.06, "r²SCAN+rVV10": 2.2, "optB88-vdW": 1.98, "RPBE": 2.45}, "in_rev-vdW-DF2": {"copies_by_their_bonds": {"C to 3 Sc and 2 Si": 6, "C to 2 Sc and 2 Si": 3, "C to 4 Sc and 1 Si": 2, "C to 2 Sc and 3 Si": 1, "C to 3 Sc and 3 Si": 1, "C to 3 Sc and 1 Si": 1}, "bonds_to_the_slab_Å": {"C–Sc": "2.09 to 2.55", "C–Si": "1.75 to 2.15"}, "to_the_nearest_other_copy_Å": "2.65 to 3.07", "copies_under_a_slab_atom": 3, "mean_bader_charge_e": -2.38, "work_function_eV": 3.71, "largest_move_of_a_slab_atom_Å": 1.63, "the_last_copy_is_bonded": "C to 3 Sc and 2 Si", "the_last_copy's_wavenumbers_cm-1": "354 491 1043", "structure_Å": "C -0.40 5.12 -0.72; C 6.86 7.38 0.45; C 1.29 7.51 1.18; C 8.67 10.17 0.99; C 2.04 10.29 0.18; C 8.30 3.33 1.11; C 1.96 4.08 0.52; C 8.17 1.13 -1.04; C 0.23 1.82 -0.79; C 4.02 7.66 0.09; C 4.85 4.90 1.05; C 6.07 0.46 1.23; C 4.26 2.24 -0.14; C 9.58 7.58 -0.20"}}], "denser_layers": "With 15 copies PET-MAD's relaxations left no such layer: two copies came within bonding distance (30 starts); one of the slab's atoms left its site (2 starts). DFT didn't try that count. So the last row is where the search ended, and a real layer may saturate before or after it.", "unevenness": "In rev-vdW-DF2 these counts lie above patches of a thinner and a denser layer: 4 (0.58 eV a cell), 6 (0.78 eV a cell), 8 (1.05 eV a cell), 10 (0.47 eV a cell). Either the copies gather into islands, or the denser layer rebuilds the face, or the cell or the search missed a lower arrangement.", "whether_the_methods_agree_on_further_copies": {"margin_eV": 0.05, "on_each_member's_sign": {"agree": 3, "disagree": 0}, "on_each_pair's_order": {"agree": 2, "disagree": 0, "too_close_to_tell": 1}}, "doubts": ["Some of these results are doubtful; see the notes after them."], "notes_on_the_results": {"doubts": ["With 8, 10, 12, 14 in the cell, atoms of the slab move by up to 1.6 Å, which the listed structures don't show. So those energies include a lifting of atoms or a rebuilding of the face, which wasn't searched for itself. They can lie several eV a cell above the lowest, so no further copy's energy is listed between such a row and the next."]}, "run_times": ["a search for a fragment's layers with the learned potential PET-MAD (80 atoms): 1,944 s on 16 vCPUs (AMD EPYC).", "anneals by molecular dynamics, and relaxations with a learned potential, and not DFT, 7 runs (65 to 78 atoms): 56 to 66 s each on one shared H100.", "relaxations with a learned potential, and not DFT, 7 runs (65 to 78 atoms): 1 s each on one shared H100.", "rev-vdW-DF2 relaxation of a slab in our DFT code, 27 runs (64 to 78 atoms): 33 to 405 s each on 16 vCPUs (AMD EPYC, Intel Xeon).", "rev-vdW-DF2 single point on a slab in our DFT code, with a search for lower electronic states, 9 runs (64 to 78 atoms): 38 to 343 s each on 16 vCPUs (AMD EPYC, Intel Xeon).", "r²SCAN+rVV10 single point on a slab in our DFT code, with a search for lower electronic states, 8 runs (64 to 78 atoms): 130 to 301 s each on 16 vCPUs (AMD EPYC, Intel Xeon).", "optB88-vdW single point on a slab in our DFT code, with a search for lower electronic states, 8 runs (64 to 78 atoms): 43 to 102 s each on 16 vCPUs (AMD EPYC, Intel Xeon).", "RPBE single point on a slab in our DFT code, with a search for lower electronic states, 8 runs (64 to 78 atoms): 30 to 61 s each on 16 vCPUs (AMD EPYC, Intel Xeon).", "rev-vdW-DF2 force constants of an adsorbate by finite differences in our DFT code, 7 runs (65 to 78 atoms): 92 to 167 s each on 16 vCPUs (AMD EPYC, Intel Xeon)."]}